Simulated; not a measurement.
{"formula": "Ce3Rh3Si2", "space_group": "Pnma", "property": "magnetic ground state among collinear orders", "method": {"name": "r²SCAN", "program": "dft", "known_error": "On compounds of Ce, Yb and the actinides in our tests, it told rightly whether a magnet has a net moment or is an antiferromagnet in 29 of 41, and gave moments to 30 of 43 that have no magnetic order. Its competing phases and elements may have used any of our builds. Put on one zero, their energies agreed within 0.13 meV per atom in nine of ten, but about one magnetic run in fifty ended in another state."}, "notes": ["The moments are spins alone, and a site's is that within a sphere whose radius is about 0.4 of its atom's shortest bond.", "A label such as Ce1 counts that element's sites, in the structure's order.", "The polarisation is averaged over about 0.1 eV.", "r²SCAN leaves the 4f electron of trivalent Ce at the Fermi level, which can make an insulator a metal. A partly filled 4f shell has several states in r²SCAN, and a calculation can end in one that is up to 0.1 eV per atom above the lowest.", "r²SCAN can give a metal moments that are too large, or that the real one lacks, and can choose the wrong order.", "The moment on Ce is the spin alone, without the orbital moment, which opposes the spin and is usually larger."], "caution": "Some of these results are doubtful; see the notes after them.", "structure": {"cell": {"a": 7.737, "b": 14.867, "c": 5.724}, "sites": [["Ce", "4c", 0.1609, 0.25, 0.1161], ["Ce", "8d", 0.0276, 0.1078, 0.6468], ["Rh", "4c", 0.3157, 0.25, 0.5602], ["Rh", "8d", 0.1595, 0.037, 0.0984], ["Si", "8d", 0.1283, 0.5974, 0.857]], "relaxed_in": "r²SCAN", "starting_structure": "a calculated one from the Materials Project"}, "values": {"magnetic_order": "ferromagnetic", "kind_of_order_is_decided_in_this_method": false, "net_moment_μB_per_formula_unit": 2.84, "magnetisation_T": 0.2, "site_moments_μB": {"Ce1": 0.84, "Ce2": [0.86, 0.84], "Rh1": -0.06, "Rh2": -0.04}, "spin_polarisation_at_fermi_level_percent": 48, "list_of_orders": [{"order": "spins opposed in half of the Ce1–Ce2 pairs at 3.57 Å, all of the Ce2–Ce2 pairs at 4.04 Å and none of the Ce1–Ce1 pairs at 4.15 Å", "energy_meV_per_magnetic_atom": -2.2}, {"order": "spins opposed in half of the Ce1–Ce2 pairs at 3.57 Å, all of the Ce2–Ce2 pairs at 4.04 Å and all of the Ce1–Ce1 pairs at 4.15 Å", "energy_meV_per_magnetic_atom": -1.5}, {"order": "spins opposed in 3/4 of the Ce1–Ce2 pairs at 3.57 Å, half of the Ce2–Ce2 pairs at 4.04 Å and all of the Ce1–Ce1 pairs at 4.15 Å", "energy_meV_per_magnetic_atom": -1.2}, {"order": "parallel spins", "energy_meV_per_magnetic_atom": 0}, {"order": "spins opposed in all of the Ce1–Ce2 pairs at 3.57 Å, all of the Ce2–Ce2 pairs at 4.04 Å and all of the Ce1–Ce1 pairs at 4.15 Å", "energy_meV_per_magnetic_atom": 0.3}]}, "ground_state": {"method": "r²SCAN", "program": "dft", "energy_above_hull_meV_per_atom": 10}, "notes_on_the_results": {"notes": ["By their coarse meshes of k-points, the list's energies can be several meV off.", "The magnetic order is undecided, since the lowest states are too close to rank with confidence. One of them has a net moment of 1.9 μB per formula unit, and the values are for another.", "This is the lowest state found from 53 collinear starts. The list's distances and energies, per Ce, are from rougher runs with fewer k-points, on the structure to which parallel spins first relaxed. With the two compared states relaxed and with the full k-points, the best other state (spins opposed in 1/4 of the Ce1–Ce2 pairs at 3.57 Å, none of Ce2–Ce2 at 4.04 Å and none of Ce1–Ce1 at 4.15 Å) lies 3.0 meV per Ce higher. The list leaves out further states, from −1.2 up.", "Parallel spins gain 6.7 meV per Ce by a distortion that changes the crystal's symmetry, to which an opposed order led, and the comparison allows for that. Much of that gain may come from another filling of the f orbitals, and not from the atoms' moves.", "A distortion to a lower symmetry shifts atoms by up to 0.02 Å, which is averaged out in the structure that is given."]}}